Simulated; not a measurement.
{"formula": "LaFeGe2", "space_group": "P-1", "property": "altermagnetism and spin splitting", "method": {"name": "r²SCAN", "program": "dft", "known_error": "Its classing of a given order agreed with a second analysis for all 137 antiferromagnets in our tests, so it is as sure as the calculated order and structure."}, "notes": ["These values belong to the calculated collinear order, which may well not be the real one, and another order would have others.", "The remaining notes are on the crystal's structure and ground state.", "r²SCAN puts the magnetic metals Cr, Fe and Co too low in energy beside many of their compounds, so one that has been made can seem unstable, most of all where that element is among its competing phases.", "r²SCAN can give a metal moments that are too large, or that the real one lacks, and can choose the wrong order."], "caution": "The crystal's structure or ground state is in some doubt; see the notes after the results.", "structure": {"cell": {"a": 4.325, "b": 4.47, "c": 8.644, "alpha": 104.26, "beta": 90.07, "gamma": 90.22}, "sites": [["La", "2i", 0.2481, 0.1146, 0.2102], ["Fe", "2i", 0.223, 0.361, 0.6245], ["Ge", "2i", 0.2462, 0.4506, 0.9091], ["Ge", "2i", 0.27, 0.786, 0.5003]], "relaxed_in": "r²SCAN", "starting_structure": "a guess, made by putting other elements into another crystal's structure, and relaxing or resizing it with learned potentials"}, "values": {"is_altermagnet": false, "largest_spin_moment_within_a_sphere_μB": 2.41}, "ground_state": {"method": "r²SCAN", "program": "dft", "energy_above_hull_meV_per_atom": 45, "magnetic_order": "antiferromagnetic"}, "notes_on_the_results": {"notes": ["In the calculated order, spins are parallel out to 3.35 Å, and opposed in all of the Fe–Fe pairs at 3.64 Å and in all at 3.91 Å. The real crystal's pattern can be another.", "It isn't an altermagnet, since a translation takes one spin's atoms to the other's, which makes the two spins' bands the same at every k-point. None of the orders that were searched is one.", "The remaining notes are on the crystal's structure and ground state.", "The crystal's relaxation began in space group Cmcm with 8 atoms in the primitive cell, and didn't keep that symmetry.", "Against the structure on which the magnetic orders were first compared, the lowest one's relaxation strains the crystal by up to 2.1% and shifts atoms by up to 0.25 Å."]}}